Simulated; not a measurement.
{"formula": "CoPt", "space_group": "Cm", "property": "plasma frequency and Fermi velocity", "method": {"name": "r²SCAN", "program": "The DFT code and BoltzTraP2 26.3.1", "known_error": "In our tests on 28 metals, its plasma frequencies missed the measured ones by 13% in the median and were mostly too high, most of all in the magnets Fe and FeSn, at 1.7 and 2.6 times the measured."}, "notes": ["BoltzTraP2 interpolated the bands from 760 irreducible k-points. The sums over the Fermi surface are at 300 K, without spin–orbit coupling. The plasma frequency is Drude's, unscreened. All electrons are taken to have one mean free path λ, which isn't calculated. Correlations that make electrons heavier are left out.", "These are the figures of the magnetic order that is given, and can change much with that order.", "The remaining notes are on the crystal's structure and ground state.", "r²SCAN puts the magnetic metals Cr, Fe and Co too low in energy beside many of their compounds, so one that has been made can seem unstable, most of all where that element is among its competing phases.", "r²SCAN can give a metal moments that are too large, or that the real one lacks, and can choose the wrong order."], "caution": "The crystal's structure or ground state is in some doubt; see the notes after the results.", "structure": {"cell": {"a": 9.673, "b": 2.686, "c": 6.405, "beta": 106.09}, "sites": [["Co", "2a", 0, 0, 0], ["Co", "2a", 0.0624, 0, 0.5881], ["Co", "2a", 0.3936, 0, 0.2642], ["Pt", "2a", 0.3555, 0, 0.661], ["Pt", "2a", 0.6659, 0, 0.3192], ["Pt", "2a", 0.719, 0, 0.927]], "relaxed_in": "r²SCAN", "starting_structure": "a calculated one from the Alexandria database"}, "values": {"plasma_frequency_eV": 5.67, "rms_fermi_velocity_1e5_m_per_s": 4.86, "resistivity_times_mean_free_path_1e-16_ohm_m2": 9.37, "lowest_plasma_frequency_eV": 5.02, "highest_plasma_frequency_eV": 6.7, "resistivity_times_mean_free_path_along_best_axis_1e-16_ohm_m2": 6.35, "resistivity_times_mean_free_path_along_worst_axis_1e-16_ohm_m2": 13.7, "spin_polarisation_of_current_percent": 53}, "ground_state": {"method": "r²SCAN", "program": "dft", "energy_above_hull_meV_per_atom": 49, "magnetic_order": "ferromagnetic"}, "notes_on_the_results": {"notes": ["The plasma frequency is 6.70 eV along b, 5.14 at 8° from a and 5.02 at 8° from the normal to the ab plane, with a root mean square of 5.67.", "The resistivity times λ is 6.35 × 10⁻¹⁶ Ω m² along b, 11.2 at 8° from a and 13.7 at 8° from the normal to the ab plane, with a harmonic mean of 9.37.", "The mean plasma frequency is 4.97 eV for the majority spin and 2.74 eV for the minority spin, which add in squares. In these sums the two spins have 0.14 and 0.56 states per eV and atom, with root-mean-square velocities of 9.63 and 2.62 × 10⁵ m/s. With one relaxation time, the current's spin polarisation is 53%, in favour of the majority spin.", "The remaining notes are on the crystal's structure and ground state.", "Another structure of this formula, a measured one (COD 1525472) in space group P4/mmm, lies 47 meV per atom below the crystal."]}, "run_times": {"this_property": ["r²SCAN single point with band energies, 4 runs (6 atoms, 1,152 k-points, spin-polarised): from 42 s to 49 s (both of those: bands at 380 k-points) on 16 vCPUs (AMD EPYC), summing to 3.0 min.", "BoltzTraP2, band interpolation and Boltzmann transport, 2 runs (6 atoms, 16 bands): 20 s (262 irreducible k-points) and 25 s (760 irreducible k-points) on 4 vCPUs (AMD EPYC).", "Together these used 50 vCPU-minutes."]}}